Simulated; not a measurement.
{"formula": "BP", "space_group": "F-43m", "property": "the optical frequencies, with the atoms that move in each", "method": {"name": "lattice dynamics at Γ, starting from the crystal as relaxed in BEEF-vdW", "program": "VASP 6.6.1", "run_in": "BEEF-vdW", "as_run": ["VASP calculated the vibrations at Γ from displacements in BEEF-vdW, for the relaxed crystal."], "in_general": "The harmonic frequencies at the zone centre of the primitive cell are calculated in the ground state's own method and magnetic order, for a metal or an insulator. They leave out the longitudinal shift, anharmonicity and the rest of the zone, so they can't show that a crystal is stable. Against 15 or more crystals' measurements, r²SCAN's and HSE06's highest frequency was typically 2 or 3% off, more if soft. Our DFT code gives the force constants, or VASP the forces on displaced atoms, from which our own scripts take them. The scripts impose the crystal's symmetry and the acoustic sum rule, and find the modes."}, "notes": ["VASP calculated the vibrations at Γ from displacements in BEEF-vdW, for the relaxed crystal."], "structure": {"cell": {"a": 4.548}, "sites": [["B", "4a", 0, 0, 0], ["P", "4c", 0.25, 0.25, 0.25]], "relaxed_in": "BEEF-vdW", "starting_structure": "a measured one from the Crystallography Open Database"}, "values": {"lowest_optical_vibration_at_Γ_in_cm⁻¹": 803, "highest_vibration_at_Γ_without_the_longitudinal_shift_in_cm⁻¹": 803}, "notes_on_the_results": {"notes": ["Optical vibrations at Γ in cm⁻¹: 803 (×3). Its kinetic energy is 74% B and 26% P. In a polar crystal these are the transverse frequencies.", "Each element's frequency in cm⁻¹, if one of its atoms moved in every primitive cell, all in step, with the other atoms held, as a root mean square over sites and directions: B 692 and P 409. That leaves out the forces between an atom and its own copies, the nearest 3.2 Å away, so an atom that moved alone could be far faster. The root mean square of all the frequencies at Γ, with the three acoustic ones as zero, is 568 cm⁻¹."]}, "run_times": {"this_calculation": ["VASP, BEEF-vdW forces in one displaced cell for Γ phonons, 2 runs (2 atoms, 7×7×7 k-mesh): 13 to 14 s each on 16 vCPUs (AMD EPYC)."]}}